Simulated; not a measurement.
{"formula": "AgPb2PuO6", "space_group": "R3", "property": "relaxed structure and formation energy", "method": {"name": "r²SCAN+U (U = 1 eV on Pu)", "program": "dft", "known_error": "On 18 oxides and halides of Np and Pu in our tests, each left out of the fit of its elements' energies, it missed measured formation enthalpies by 0.04 eV per atom on average, but, partly against estimated enthalpies, it put some halides 0.05 to 0.27 too low."}, "notes": ["A learned potential took the relaxation's first steps, and DFT finished it. No distortion of lower symmetry was looked for, except any that an order of spins or orbitals brings, so the crystal may be unstable against one.", "The values with spin–orbit coupling rest on a further run, with no atom moved and the spins started along c. All the others leave it out. Without spin–orbit coupling, the formation energy of a compound of Pb or Bi is probably too low.", "The hull is built from a list of measured and predicted phases of these elements, in the same method. Most of those were relaxed by a learned potential and then loosely by DFT, which in a few left the potential's cell as it was.", "The energies of the metals with a U, and of O₂, F₂ and Cl₂, each have a shift that is fitted to measured formation enthalpies.", "The density takes Pu's mass number as 244.", "A label such as Pb1 counts that element's sites, in the structure's order.", "The formation energy is relative to fcc Ag, fcc Pb, Pu's fitted energy and O₂'s fitted energy.", "Our list of phases has no other structure of this formula, so none was compared.", "The moments on plutonium are the spins alone, without the orbital moment, which opposes the spin and is usually as large or larger. The real moments on plutonium, and their order, may be quite different, or they may vanish.", "Plutonium has no stable isotope, so this crystal is radioactive.", "Its gap is called direct or indirect in the zone of the magnetic cell, which is twice as large as the crystal's primitive cell and folds its bands.", "The formation energy isn't corrected for spin–orbit coupling.", "In our tests on NpO₂ and PuO₂, the gap in r²SCAN+U was 0.9 to 1.4 eV too narrow (against the measured gaps in McCleskey et al., J. Appl. Phys. 113, 013515, 2013).", "With spin–orbit coupling a gap in r²SCAN+U is usually too narrow, so it needn't be nearer the real one than the gap without.", "r²SCAN+U can choose the wrong magnetic order, or give one to a crystal that really has none."], "caution": "Some of these results are doubtful; see the notes after them.", "structure": {"cell": {"a": 6.081, "c": 14.416}, "sites": [["Ag", "3a", 0, 0, 0], ["Pb", "3a", 0, 0, 0.2289], ["Pb", "3a", 0, 0, 0.7419], ["Pu", "3a", 0, 0, 0.512], ["O", "9b", 0.0444, 0.7627, 0.598], ["O", "9b", 0.0887, 0.3567, 0.1052]], "relaxed_in": "r²SCAN+U (U = 1 eV on Pu)", "before_relaxation": {"source": "a calculated one from the Alexandria database", "space_group": "R3", "cell": {"a": 6.126, "c": 15.022}, "sites": [["Ag", "3a", 0, 0, 0], ["Pb", "3a", 0, 0, 0.2234], ["Pb", "3a", 0, 0, 0.7397], ["Pu", "3a", 0, 0, 0.5174], ["O", "9b", 0.0369, 0.7584, 0.6006], ["O", "9b", 0.0839, 0.3593, 0.1128]]}}, "values": {"formation_energy_eV_per_atom": -1.58, "energy_above_hull_meV_per_atom": 163, "band_gap_eV": 1.39, "gap_is_direct": false, "least_direct_gap_eV": 1.43, "density_g_per_cm3": 9.31, "volume_Å3_per_atom": 15.39, "magnetic_order": "antiferromagnetic", "kind_of_order_is_decided_in_this_method": true, "net_moment_μB_per_formula_unit": 0.0, "band_gap_with_spin_orbit_eV": 1.08, "dimensions_of_bonding": 3, "is_polar": true, "nearest_neighbours_Å": {"Pu–O": 2.02, "Ag–O": 2.33, "Pb–O": 2.52}, "neighbours": {"Ag": "6 O (3 at 2.33 and 3 at 2.48 Å) [AgO₆ octahedron, angles 84 to 103°]", "Pb1": "6 O (3 at 2.52 and 3 at 2.65 Å)", "Pb2": "6 O (3 at 2.54 and 3 at 2.62 Å)", "Pu": "6 O at 2.02 Å [PuO₆ octahedron, angles 86 to 95°]", "O1": "1 Pu at 2.02 Å, 1 Ag at 2.33 Å and 2 Pb at 2.52 and 2.62 Å", "O2": "1 Pu at 2.02 Å, 1 Ag at 2.48 Å and 2 Pb at 2.54 and 2.65 Å"}, "shortest_distances_of_other_pairs_Å": {"Ag–Pb": 3.3, "Pb–Pu": 3.31}, "lowest_mixture_of_other_formulas": [{"formula": "PbO2", "space_group": "P4_2/mnm", "share_of_atoms": 0.3, "formation_energy_eV_per_atom": -1.063, "structure_is_from": "the Materials Project"}, {"formula": "PuO2", "space_group": "Fm-3m", "share_of_atoms": 0.3, "formation_energy_eV_per_atom": -3.613, "structure_is_from": "the Materials Project"}, {"formula": "Ag5Pb2O6", "space_group": "P-31m", "share_of_atoms": 0.26, "formation_energy_eV_per_atom": -0.639, "structure_is_from": "the Materials Project"}, {"formula": "Pb3O4", "space_group": "P4_2/mbc", "share_of_atoms": 0.14, "formation_energy_eV_per_atom": -1.251, "structure_is_from": "the Materials Project"}], "energy_above_that_mixture_meV_per_atom": 163}, "notes_on_the_results": {"notes": ["Through its 6 O, Ag shares a face with 1 Pb, edges with 3 Pb, and corners with 3 Pb and 6 Pu. Through its 6 O, Pb1 shares a face with 1 Ag, edges with 3 Pu, and corners with 3 Ag and 6 Pb (Pb–O–Pb 106 to 116°). Through its 6 O, Pb2 shares a face with 1 Pu, edges with 3 Ag, and corners with 6 Pb (Pb–O–Pb 106 to 116°) and 3 Pu. Through its 6 O, Pu shares a face with 1 Pb, edges with 3 Pb, and corners with 6 Ag and 3 Pb.", "Occupations of the f shells' natural orbitals, out of 1 for each spin, with U = 1 eV on Pu: Pu, majority 0.99, 0.54 × 2, 0.53, 0.24, 0.21 × 2 and minority 0.34 × 3, 0.20, 0.18 × 2, 0.01. These 5f orbitals are found without spin–orbit coupling, which would mix them, so the real states are combinations of them.", "The electrons with a U may settle in several states, and this is the lowest that a search found in this cell."]}, "run_times": {"relaxation_and_ground_state": ["The learned potential PET-OMat, first guess at the structure, which DFT may not use (10 atoms): 6 s on 4 vCPUs (AMD EPYC).", "r²SCAN+U single point, 7 runs: from 15 s (10 atoms, 4×4×4 k-mesh, light settings) to 63 s (20 atoms, 25 k-points, spin-polarised, light settings) on 4 vCPUs (Intel Xeon), summing to 5.1 min.", "r²SCAN+U single point, 6 runs (spin-polarised): from 24 s (10 atoms, 4×4×4 k-mesh) to 90 s (20 atoms, 200 k-points) on 16 vCPUs (Intel Xeon), summing to 4.1 min.", "r²SCAN+U search for the lowest filling of the orbitals, 2 runs (16 k-points, spin-polarised, light settings): 53 s (20 atoms) and 2.5 min (10 atoms) on 4 vCPUs (Intel Xeon).", "r²SCAN+U relaxation (10 atoms, 4×4×4 k-mesh, spin-polarised, 9 steps): 76 s on 16 vCPUs (Intel Xeon).", "r²SCAN+U single point with band energies, 3 runs (20 atoms, spin-polarised): from 26 s (25 k-points, bands at 11 k-points) to 96 s (200 k-points, bands at 51 k-points) on 16 vCPUs (Intel Xeon), summing to 3.5 min.", "r²SCAN+U+SOC single point with band energies, 2 runs (20 atoms, 25 k-points): 1.9 min (bands at 11 k-points) and 8.6 min (with a search for the band edges over many further k-points) on 16 vCPUs.", "Together these used 5.8 vCPU-hours."]}}